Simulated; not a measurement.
{"formula": "MgTaPt2", "space_group": "Pmm2", "property": "relaxed structure and formation energy", "method": {"name": "r²SCAN", "program": "our DFT code", "known_error": "On alloys and other crystals with few anions or none in our tests, it missed measured formation enthalpies by 0.05 eV per atom and volumes by 1.5% on average. Its competing phases and elements may have used any of our builds. Put on one zero, their energies agreed within 0.13 meV per atom in nine of ten, but about one magnetic run in fifty ended in another state."}, "notes": ["A learned potential took the relaxation's first steps, and DFT finished it. No distortion of lower symmetry was looked for, except any that an order of spins or orbitals brings, so the crystal may be unstable against one.", "The values with spin–orbit coupling rest on a further run, with no atom moved. All the others leave it out. In our tests on six compounds, our DFT code and VASP differed by 0.01 eV per atom on average in the coupling's effect on the formation energy.", "The hull is built from a list of measured and predicted phases of these elements, in the same method. Most of those were relaxed by a learned potential and then loosely by DFT, which in a few left the potential's cell as it was.", "In our tests the cohesive energies of 22 transition metals missed by 0.4 eV per atom on average, and a compound carries its elements' errors in proportion.", "The states at the Fermi level are averaged over about 0.1 eV.", "A label such as Pt1 counts that element's sites, in the structure's order.", "The formation energy is relative to hcp Mg, bcc Ta and fcc Pt."], "values": {"formation_energy_eV_per_atom": -0.762, "energy_above_hull_meV_per_atom": 39, "cohesive_energy_eV_per_atom": 6.02, "band_gap_eV": 0.0, "states_at_fermi_level_per_eV_per_atom": 0.55, "unenhanced_sommerfeld_coefficient_mJ_per_K2_per_mol_of_atoms": 1.3, "density_g_per_cm3": 15.36, "volume_Å3_per_atom": 16.09, "magnetic_order": "none", "formation_energy_with_spin_orbit_eV_per_atom": -0.75, "band_gap_with_spin_orbit_eV": 0.0, "states_at_fermi_level_with_spin_orbit_per_eV_per_atom": 0.54, "dimensions_of_bonding": 3, "is_polar": true, "nearest_neighbours_Å": {"Mg–Pt": 2.73, "Ta–Pt": 2.78}, "neighbours": {"Mg": "8 Pt (2 at 2.73, 4 at 2.77 and 2 at 2.88 Å), 2 Mg at 2.81 Å and 2 Ta at 3.10 Å [anticuboctahedron]", "Ta": "8 Pt (2 at 2.78, 4 at 2.79 and 2 at 2.83 Å), 2 Ta at 2.81 Å and 2 Mg at 3.10 Å [anticuboctahedron]", "Pt1": "4 Mg (2 at 2.73 and 2 at 2.88 Å), 4 Ta at 2.79 Å and 4 Pt (2 at 2.81 and 2 at 3.07 Å) [anticuboctahedron]", "Pt2": "4 Mg at 2.77 Å, 4 Ta (2 at 2.78 and 2 at 2.83 Å) and 4 Pt (2 at 2.81 and 2 at 3.07 Å) [anticuboctahedron]"}, "lowest_mixture_of_other_formulas": [{"formula": "MgPt", "space_group": "P4/mmm", "share_of_atoms": 0.5, "formation_energy_eV_per_atom": -0.912, "structure_is_by_analogy": true}, {"formula": "TaPt", "space_group": "P4/mmm", "share_of_atoms": 0.5, "formation_energy_eV_per_atom": -0.69, "structure_is_by_analogy": true}], "energy_above_that_mixture_meV_per_atom": 39}, "structure": {"cell": {"a": 2.81, "b": 4.722, "c": 4.853}, "sites": [["Mg", "1a", 0, 0, 0], ["Ta", "1b", 0, 0.5, 0.4152], ["Pt", "1c", 0.5, 0, 0.5174], ["Pt", "1d", 0.5, 0.5, 0.9213]], "relaxed_in": "r²SCAN", "before_relaxation": {"source": "a calculated one from the Alexandria database", "space_group": "Pmm2", "cell": {"a": 2.837, "b": 4.742, "c": 4.881}, "sites": [["Mg", "1a", 0, 0, 0], ["Ta", "1b", 0, 0.5, 0.4136], ["Pt", "1c", 0.5, 0, 0.5167], ["Pt", "1d", 0.5, 0.5, 0.9208]]}}, "notes_on_the_results": {"notes": ["Another structure of this formula, one from Alexandria in space group P4/mmm, lies 38 meV per atom below the crystal. That structure has a formation energy of −0.800 eV per atom and 15.8 Å³ per atom, and is listed with 4 atoms in its primitive cell. On its own mesh of k-points, that structure's gap is zero in r²SCAN.", "No lower state came from starting with parallel or opposed spins."]}, "run_times": {"relaxation_and_ground_state": ["The learned potential PET-MAD, first guess at the structure, which DFT may not use (4 atoms): 22 s on 4 vCPUs (Intel Xeon).", "Our DFT code, r²SCAN single point, 10 runs: from 5 s (4 atoms, 144 k-points, spin-polarised) to 18 s (8 atoms, 240 k-points, spin-polarised, light settings) on 4 vCPUs, summing to 98 s.", "Our DFT code, r²SCAN relaxation (4 atoms, 600 k-points, 6 steps): 15 s on 4 vCPUs (Intel Xeon).", "Our DFT code, r²SCAN relaxation (4 atoms, 3,200 k-points, 5 steps): 30 s on 16 vCPUs (Intel Xeon).", "Our DFT code, r²SCAN single point with band energies (4 atoms, 686 k-points, bands at 525 k-points): 14 s on 4 vCPUs (Intel Xeon).", "Our DFT code, r²SCAN single point with density of states (4 atoms, 2,400 k-points): 20 s on 4 vCPUs (AMD EPYC).", "Our DFT code, r²SCAN+SOC single point with density of states (4 atoms, 2,400 k-points): 34 s on 16 vCPUs (AMD EPYC).", "Together these used 28 vCPU-minutes."]}}